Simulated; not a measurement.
{"kind": "the pinning of a ferroelectric domain wall by a point defect", "material": "AlN", "phase": "wurtzite (P6₃mc), whose non-polar parent has flat hexagonal layers. That phase is assumed, and needn't be the stable one, nor switch in practice", "condition": "a bulk crystal strained across its polar axis, by +2% in both directions, with c relaxed, as in a film", "wall": "180° wall on (10-10), the zigzag inversion boundary IDB*", "defect": "Mg in place of Al, with a charge of −1", "site": "at (0.333, 0.667, 0) of the non-polar parent's cell", "method": "Plane-wave PAW DFT at 0 K, with no applied field and no zero-point energy, in our DFT code, whose builds are named with the runs below. The main method is r²SCAN+rVV10, on whose forces the structures were relaxed. The periodic cell has 216 sites and two walls, and is 25 Å long. Its vectors are held at the clean cell's, midway through a step. The defect repeats every 9.5 Å along the wall, one to 93 Å², and every energy is for that area. A uniform background balances its charge, with no correction. Its images make a charged sheet, whose field can attract a wall that is more polarisable than a domain. One wall was put at 4 places, 2.7 Å apart. At each, the defect began on its own site, wherever the switching had carried that, and its diffusion wasn't searched. Deep in a domain the defect lies 7.3 Å or more from either wall. Each time DFT relaxed it, the learned potential PET-MAD then relaxed 11 shaken copies, and DFT tried the lowest other forms that it found, and those from the wall's other places, if any. A wall's stated distance leaves out any slide or lean of under a fifth of a step. At its lowest place, the host's moves and any empty site count from a clean cell whose wall lies only about there, which can shift them by 0.1 Å or more. A climbing elastic band joins each place to the next. It began on the clean wall's path, and on another too where PET-MAD found a lower one from other orders of the moving rows. The wall was held flat, so that all the rows of atoms in one plane reverse together, and PET-MAD proposed the band's steps. A wall that moves row by row meets lower barriers. The values in r²SCAN, PBEsol, LDA and HSE06 are single points on the main method's structures, stretched to each one's own lattice, which tend to agree better than separate relaxations would. Our DFT code's energies are on a shifted 2×2×1 k-mesh, at a cutoff of 540 eV (510 in HSE06). Its search for lower electronic states was on for each of those points, which were closed shells, without spin.", "numerical_checks": "For 55 cases in AlN, GaN and ZnO, a cell of 1.5 or 2 times the area, with longer columns, changed 54 bindings by 0.012 eV on average (7% of their mean size, and 0.15 eV at most, though some under 0.04 eV rose by half or more), and one by 0.22 eV, or 46% (GaN's N vacancy with a charge of +3, which took another form in the wider cell). But the barrier through the defect, less the clean wall's, fell in 46 of the 47 that have one, on average by about 100% of its mean size, and in nine enough to change its sign. For three defects in PbTiO₃, at 2.25 times the area, those two changes were 27% and 87%. For six at HfO₂'s Pbca wall, at twice the area, they were 7% and 104%, and for a charged vacancy the second changed sign. At another of HfO₂'s (010) walls three bindings fell by 8 to 38%, most for a charged vacancy that had held the wall partway through a step. So barriers, and such bindings, hold only for the cell that is named. Other walls of fluorites, and the niobates, hadn't been compared so. In 16 cases VASP's bindings on the same structures differed by 4% on average. Three times as many shaken copies changed none of 15 defects in AlN, HfO₂ and PbTiO₃ by over 1 meV, but shakes can miss a lower form altogether. Only fluorites can have had such starts, and the method says if they did. ", "series": ["The 180° wall on (10-10), the zigzag inversion boundary IDB*, in AlN, a bulk crystal strained across its polar axis, by +2% in both directions, with c relaxed, as in a film, with a defect at (0.333, 0.667, 0) of the non-polar parent's cell, in a supercell of 216 sites, changing the defect", "The 180° wall on (10-10), the zigzag inversion boundary IDB*, in AlN, with Mg in place of Al, with a charge of −1, at (0.333, 0.667, 0) of the non-polar parent's cell, changing the biaxial strain"], "lab_check": "No measured barrier or binding energy was found, nor any directly measured wall energy, so those are unchecked. The main method met five of six marks on walls' structure and gap, which were set beforehand. At GaN's (10-10) wall one domain's Ga layers lie 7.5 pm along c from the other's N layers, against a measured 8 ± 1 (7% less), and the wall expands by 4.7 pm, against 0 ± 4, which is the miss (1.7% of the planes' spacing; Labat et al., doi:10.1021/acsnano.5b03857). That plane is lower than (11-20), as is seen. The gap there is unchanged within 0.4%, where luminescence suggests a fall of 0.55% (arXiv:1607.04036). That met its mark only barely, so small changes of a gap shouldn't be trusted. In GaN with 31% Sc, the steps between facing columns are 2% larger for the metals, and 15% smaller for N, than those imaged in a film that its authors modelled at that share (arXiv:2312.08645).", "frame": "The wall lies in the xy plane, with the domain A above it and B below, and a step moves it upwards, so that B grows. From the non-polar parent, A's cations are shifted against its anions towards +x, and B's towards −x, and at a 90° wall both towards +z as well. A row is a line of atoms along x.", "meanings": "The binding energy is how far the lowest of the wall's places lies below the defect deep in the domain that it prefers. It's about zero or negative for a defect that repels the wall. The highest climb is the largest rise from any place to a later one as the wall passes, where steps beyond those calculated are taken to have the clean barrier.", "binding_energy_eV": {"r²SCAN+rVV10": 0.113, "r²SCAN": 0.108, "PBEsol": 0.113, "LDA": 0.118, "HSE06": 0.112}, "energy_deep_in_B_less_that_deep_in_A_eV": {"r²SCAN+rVV10": 0.0, "r²SCAN": 0.0, "PBEsol": 0.0, "LDA": 0.0, "HSE06": 0.0}, "clean_wall's_barrier_eV": {"r²SCAN+rVV10": 2.525, "r²SCAN": 2.541, "PBEsol": 2.288, "LDA": 2.367, "HSE06": 2.491}, "barrier_of_the_step_through_the_defect_upwards_and_downwards_eV": {"r²SCAN+rVV10": [2.607, 2.397], "r²SCAN": [2.628, 2.422], "PBEsol": [2.379, 2.176], "LDA": [2.44, 2.231], "HSE06": [2.583, 2.376]}, "highest_climb_to_pass_the_defect_upwards_and_downwards_eV": {"r²SCAN+rVV10": [2.651, 2.676], "r²SCAN": [2.663, 2.689], "PBEsol": [2.415, 2.44], "LDA": [2.499, 2.516], "HSE06": [2.617, 2.642]}, "agreement": "The methods agree on the sign of the defect's binding energy to the wall, and span 8% of the largest value. The methods agree on the sign of the barrier of the step through the defect, as the mean of its two directions, less the clean wall's, and span 69% of the largest value. The methods agree on the sign of the highest climb to pass the defect, in the harder direction, less the clean wall's barrier, and span 3% of the largest value.", "as_the_wall_passes": {"states": ["defect deep in A", "wall 3.7 Å below the defect", "top of band 1", "wall 0.9 Å below the defect", "top of band 2", "wall 1.8 Å above the defect", "top of band 3", "wall 4.6 Å above the defect", "defect deep in B"], "energies_eV": {"r²SCAN+rVV10": [0.0, -0.027, 2.563, -0.113, 2.495, 0.098, 2.539, 0.013, 0.0], "r²SCAN": [0.0, -0.028, 2.581, -0.108, 2.52, 0.098, 2.555, 0.013, 0.0], "PBEsol": [0.0, -0.023, 2.326, -0.114, 2.265, 0.089, 2.301, 0.011, 0.0], "LDA": [0.0, -0.023, 2.398, -0.118, 2.322, 0.091, 2.381, 0.012, 0.0], "HSE06": [0.0, -0.026, 2.53, -0.112, 2.471, 0.096, 2.505, 0.012, 0.0]}}, "in_r²SCAN+rVV10": {"clean_wall_energy_mJ_per_m2": 232, "single_domain": {"lattice_Å": {"a": 3.166, "c": 4.914}, "tensile_stress_GPa": {"a": 9.0, "c": 0.0}, "change_of_polarisation_as_the_wall_passes_by_Berry_phases_µC_per_cm2": 251.0}, "deep_in_A": {"Mg in place of Al": {"distances_to_the_nearest_counter_ions_Å": [2.04, 2.04, 2.05, 2.06, 2.97], "Bader_charge": 1.7}, "furthest_move_of_a_host_atom": "N, by 0.16 Å"}, "deep_in_B": {"Mg in place of Al": {"distances_to_the_nearest_counter_ions_Å": [2.04, 2.04, 2.05, 2.06, 2.97], "Bader_charge": 1.7}, "furthest_move_of_a_host_atom": "N, by 0.16 Å"}, "at_the_lowest_of_the_wall's_places": {"Mg in place of Al": {"distances_to_the_nearest_counter_ions_Å": [2.02, 2.03, 2.05, 2.14, 2.89], "Bader_charge": 1.7}, "furthest_move_of_a_host_atom": "N, by 0.15 Å"}}, "from_the_last_filled_level_to_the_first_empty_one_on_the_k-mesh_deep_in_A_deep_in_B_and_at_the_lowest_place_eV": {"about": "The charged sheet bends the bands across this cell, which can narrow these by 1 eV or more, and in a squat cell its images can widen them. So they're neither the crystal's gap nor a lone defect's level.", "r²SCAN+rVV10": [4.7, 4.7, 4.62], "HSE06": [5.47, 5.46, 5.38], "with_the_walls_and_no_defect": {"r²SCAN+rVV10": 5.14, "HSE06": 5.9}}, "structure_in_r²SCAN+rVV10": {"about": "The atoms within 3.9 Å of the defect at the lowest of the wall's places, in Å from it.", "atoms": ["Mg 0.000 0.000 0.000", "N -0.498 1.702 0.976", "N -0.498 -1.703 0.976", "N 0.013 0.000 -2.049", "N 2.136 0.000 -0.046", "Al 1.896 -0.001 -1.911", "N -2.891 0.000 0.013", "Al -2.352 -1.602 0.905", "Al -2.352 1.603 0.905", "Al 2.559 1.567 0.867", "Al 2.559 -1.568 0.867", "Al 0.097 -1.600 2.728", "Al 0.097 1.600 2.728", "Al 0.086 3.167 0.020", "Al 0.086 -3.168 0.020", "Al -0.549 1.580 -2.813", "Al -0.549 -1.581 -2.813", "Al -2.977 0.000 -1.897", "N -0.455 0.000 3.648", "N -0.011 3.165 -1.908", "N -0.011 -3.166 -1.908", "N 2.006 1.584 2.725", "N 2.006 -1.584 2.725", "N 2.023 3.168 -0.007", "N 2.023 -3.169 -0.007"]}, "run_times": ["r²SCAN+rVV10 relaxation of the unit cell in our DFT code, with starts or steps proposed by the learned potential PET-MAD, and its Berry phases, 2 runs (4 atoms): 26 to 32 s each on 8 vCPUs (AMD EPYC).", "r²SCAN+rVV10 relaxations and elastic bands of a clean wall in our DFT code, with starts or steps proposed by the learned potential PET-MAD (36 atoms): 250 s on 8 vCPUs (AMD EPYC).", "r²SCAN+rVV10 single points in our DFT code, with a search for lower electronic states (36 atoms): 34 s on 8 vCPUs (AMD EPYC).", "r²SCAN+rVV10 relaxations and elastic bands of the clean wall in the defect's cell, in our DFT code, with starts or steps proposed by the learned potential PET-MAD (216 atoms): 1,580 s on 16 vCPUs (AMD EPYC).", "r²SCAN+rVV10 relaxations of the defect with the wall at one place, in our DFT code, with starts or steps proposed by the learned potential PET-MAD, 6 runs (216 atoms): 100 to 431 s each on 16 vCPUs (AMD EPYC, Intel Xeon).", "r²SCAN+rVV10 relaxations in our DFT code, where the defect's forms at the wall's places differed, from each other's: 11 s on 16 vCPUs (Intel Xeon).", "r²SCAN+rVV10 elastic bands of one step of the wall, in our DFT code, with starts or steps proposed by the learned potential PET-MAD, 3 runs (216 atoms): 2,917 to 5,309 s each on 16 vCPUs (Intel Xeon).", "r²SCAN+rVV10 single points in our DFT code, with a search for lower electronic states, 2 runs (216 atoms): 282 to 857 s each on 16 vCPUs (AMD EPYC, Intel Xeon).", "r²SCAN relaxation of the unit cell in our DFT code, with starts or steps proposed by the learned potential PET-MAD, and its Berry phases, 2 runs (4 atoms): 22 to 35 s each on 8 vCPUs (AMD EPYC).", "r²SCAN single points in our DFT code, with a search for lower electronic states, 2 runs (216 atoms): 124 to 298 s each on 16 vCPUs (AMD EPYC).", "PBEsol relaxation of the unit cell in our DFT code, with starts or steps proposed by the learned potential PET-MAD, and its Berry phases, 2 runs (4 atoms): 20 to 24 s each on 8 vCPUs (AMD EPYC).", "PBEsol single points in our DFT code, with a search for lower electronic states, 2 runs (216 atoms): 152 to 747 s each on 16 vCPUs (AMD EPYC, Intel Xeon).", "LDA relaxation of the unit cell in our DFT code, with starts or steps proposed by the learned potential PET-MAD, and its Berry phases, 2 runs (4 atoms): 17 to 24 s each on 8 vCPUs (AMD EPYC).", "LDA single points in our DFT code, with a search for lower electronic states, 2 runs (216 atoms): 189 to 316 s each on 16 vCPUs (AMD EPYC, Intel Xeon).", "HSE06 relaxation of the unit cell in our DFT code, with starts or steps proposed by the learned potential PET-MAD, 2 runs (4 atoms): 19 to 27 s each on 8 vCPUs (AMD EPYC).", "HSE06 single points in our DFT code, with a search for lower electronic states, 2 runs (216 atoms): 5,883 to 6,890 s each on 16 vCPUs (Intel Xeon, Intel Xeon 6975P-C)."]}